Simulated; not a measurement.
{"formula": "Bi4V2O11", "space_group": "P2_1/c", "property": "refractive index and optical absorption", "method": {"name": "r²SCAN by independent particles, moved to HSE06's gap, without excitons, local fields, phonons or spin–orbit coupling", "program": "dft", "known_error": "In our tests on 54 crystals with direct gaps over 1.2 eV, it missed the refractive index measured below the gap by 3% on average, while Abbe numbers were about a quarter too high, and absorption near the edge was often only half the measured."}, "notes": ["If p, d or f levels of Bi form a band edge, spin–orbit coupling mixes them, which can brighten a weak or forbidden transition, though not one that parity forbids, and can shrink the spread between polarisations.", "The onsets share the error of HSE06's gap. In our tests on 25 oxides of early transition metals to which it gave 2 to 4 eV, HSE06 missed the measured gap, mostly an edge of absorption, by 0.4 eV on average, and was usually too wide."], "caution": "Some of these results are doubtful; see the notes after them.", "values": {"refractive_index_at_long_wavelengths": 2.33, "electronic_permittivity": 5.43, "refractive_index_at_589_nm": 2.44, "refractive_index_at_589_nm_by_polarisation": {"at 8° from c": 2.41, "along b": 2.44, "nearly perpendicular to the bc plane": 2.45}, "birefringence_at_long_wavelengths": 0.03, "birefringence_at_589_nm": 0.039, "abbe_number": 17, "onset_of_direct_absorption_at_1_per_μm_eV": 3.62, "onset_above_band_gap_eV": 0.07, "onset_of_direct_absorption_at_10_per_μm_eV": 3.77, "direct_absorption_at_589_nm_per_μm": 0, "efficiency_of_an_ideal_solar_cell_0.5_μm_thick_by_direct_absorption_percent": 0.8}, "measured": ["Measured on Bi2VO5.5 (alloy): refractive index 2.42 (visible range, exact wavelength not stated; sol-gel film annealed at 650 C, spectroscopic ellipsometry).", "Measured on Bi2VO5.5 (alloy): refractive index 2.4 (film, at 532 nm)."], "structure": {"cell": {"a": 8.013, "b": 11.344, "c": 5.701, "beta": 108.53}, "sites": [["Bi", "4e", 0.3385, 0.1267, 0.4814], ["Bi", "4e", 0.339, 0.6256, 0.3877], ["V", "4e", 0.0184, 0.6139, 0.7243], ["O", "2a", 0, 0, 0], ["O", "4e", 0.1136, 0.7256, 0.629], ["O", "4e", 0.1632, 0.5551, 0.9838], ["O", "4e", 0.1884, 0.1523, 0.774], ["O", "4e", 0.4924, 0.7465, 0.241], ["O", "4e", 0.4946, 0.5059, 0.7468]], "relaxed_in": "r²SCAN", "starting_structure": "a calculated one from the Materials Project"}, "ground_state": {"method": "r²SCAN", "program": "dft", "energy_above_hull_meV_per_atom": 6, "magnetic_order": "none"}, "notes_on_the_results": {"notes": ["Every transition is moved up by 0.86 eV, which makes the least direct gap 3.57 eV, as in HSE06. That is also its band gap, to within 0.02 eV.", "The transition across r²SCAN's least direct gap, at Γ, is weak: its Kane energy 2|p|²/m is 0.46 eV, as a mean over polarisations. The first transition at that point whose mean Kane energy is 1 eV or more lies 1.43 eV higher.", "Some polarisation reaches 1 per μm at 3.57 eV, and at 3.74 eV all of them do, a spread of 0.17 eV. The first polarisation lies nearly perpendicular to the bc plane and the last along b, 90° apart.", "Up to 11 eV, the mean ε₂, smoothed by 0.1 eV, has peaks of 3.2 at 4.1 eV, 5.4 at 4.9 eV, 7.7 at 7.3 eV and 8.2 at 8.7 eV.", "Spin–orbit coupling, which is left out, narrows the least direct gap by 0.11 eV, and may move the onsets by as much.", "The remaining notes are on the crystal's structure and ground state.", "The crystal's relaxation began in space group P2_1 with 34 atoms in the primitive cell, and ended within 0.03 Å of the higher symmetry of space group P2_1/c.", "Such an estimate is often off by about 10 meV per atom. The estimate rests on a structure that a learned potential relaxed, and DFT didn't.", "Without spin–orbit coupling, a wide gap in r²SCAN of an oxide of Bi is typically within about 10% of the measured edge of absorption."]}, "run_times": {"this_property": ["HSE06 single point with band energies (34 atoms, 24 k-points, bands at 7 k-points): 90 s on 32 vCPUs (AMD EPYC).", "r²SCAN single point with independent-particle optics (34 atoms, 40 k-points, 276 bands, k·p interpolation between the k-points): 1.7 min on 16 vCPUs (AMD EPYC).", "r²SCAN single point with independent-particle optics (34 atoms, 40 k-points, 1 k-point for the optics, 74 empty bands): 38 s on 16 vCPUs (AMD EPYC).", "Together these used 85 vCPU-minutes."]}}